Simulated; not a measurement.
{"formula": "ZnCo3(P2O7)2", "space_group": "P2_1/c", "property": "relaxed structure and formation energy", "method": {"name": "r²SCAN+U (U = 2.3 eV on Co)", "program": "dft", "known_error": "On oxides and halides with a U in our tests, it missed measured formation enthalpies by 0.03 eV per atom and volumes by 1% on average. Its competing phases and elements may have used any of our builds. Put on one zero, their energies agreed within 0.13 meV per atom in nine of ten, but about one magnetic run in fifty ended in another state."}, "notes": ["The hull is built from a list of measured and predicted phases of these elements, in the same method. Most of those were relaxed by a learned potential and then loosely by DFT, which in a few left the potential's cell as it was.", "The energies of the metals with a U, and of O₂, F₂ and Cl₂, each have a shift that is fitted to measured formation enthalpies.", "A label such as Co1 counts that element's sites, in the structure's order.", "The formation energy is relative to hcp Zn, Co's fitted energy, black P (measured enthalpies usually start from red P or else from white P, which lies higher) and O₂'s fitted energy.", "In our tests on oxides, the gap in r²SCAN with a U missed measured ones by 0.5 eV on average, and was about as often too wide as too narrow.", "r²SCAN+U can choose the wrong magnetic order, or give one to a crystal that really has none."], "caution": "Some of these results are doubtful; see the notes after them.", "values": {"formation_energy_eV_per_atom": -2.121, "energy_above_hull_meV_per_atom": 51, "band_gap_eV": 3.23, "gap_is_direct": true, "least_direct_gap_eV": 3.23, "density_g_per_cm3": 4.18, "volume_Å3_per_atom": 10.67, "magnetic_order": "antiferromagnetic", "kind_of_order_is_decided_in_this_method": true, "net_moment_μB_per_formula_unit": 0.0, "dimensions_of_bonding": 3, "is_polar": false, "nearest_neighbours_Å": {"P–O": 1.5, "Co–O": 2.03, "Zn–O": 2.09}, "neighbours": {"Zn": "6 O (2 at 2.09, 2 at 2.15 and 2 at 2.60 Å) [2 more O at 2.99 Å]", "Co1": "6 O (2 at 2.03, 2 at 2.14 and 2 at 2.24 Å) [CoO₆ octahedron, uneven bonds, angles 78 to 102°]", "Co2": "6 O at 2.04 to 2.34 Å [CoO₆ octahedron, uneven bonds, angles 78 to 105°]", "P1 and P2": "4 O at 1.50 to 1.60 Å", "O1 and O5": "1 P at 1.52 Å, 1 Zn at 2.09 to 2.15 Å and 1 Co at 2.24 to 2.34 Å", "O2": "1 P at 1.50 Å and 1 Co at 2.04 Å (P–O–Co 128°)", "O3": "2 P at 1.59 and 1.60 Å (140° apart)", "O4": "1 P at 1.55 Å, 2 Co at 2.07 and 2.14 Å and 1 Zn at 2.60 Å", "O6 and O7": "1 P at 1.52 Å and 2 Co at 2.03 to 2.10 Å"}, "shortest_distances_of_other_pairs_Å": {"Co–Co": 3.0, "Zn–Co": 3.63}, "lowest_mixture_of_other_formulas": [{"formula": "Co2P2O7", "space_group": "P2_1/c", "share_of_atoms": 0.5, "formation_energy_eV_per_atom": -2.133, "structure_is_from": "the Materials Project"}, {"formula": "ZnCoP2O7", "space_group": "P2_1/c", "share_of_atoms": 0.5, "formation_energy_eV_per_atom": -2.21, "structure_is_from": "the Materials Project"}], "energy_above_that_mixture_meV_per_atom": 51}, "structure": {"cell": {"a": 7.283, "b": 7.283, "c": 9.687, "beta": 114.02}, "sites": [["Zn", "2a", 0, 0, 0], ["Co", "2b", 0.5, 0, 0], ["Co", "4e", 0.3159, 0.1269, 0.4771], ["P", "4e", 0.0865, 0.0995, 0.6954], ["P", "4e", 0.3618, 0.7011, 0.184], ["O", "4e", 0.1229, 0.2483, 0.5988], ["O", "4e", 0.1272, 0.5599, 0.8316], ["O", "4e", 0.1596, 0.5906, 0.1515], ["O", "4e", 0.2176, 0.1265, 0.8657], ["O", "4e", 0.2955, 0.618, 0.5988], ["O", "4e", 0.4768, 0.5848, 0.116], ["O", "4e", 0.4681, 0.7122, 0.3555]], "relaxed_in": "r²SCAN+U (U = 2.3 eV on Co)", "before_relaxation": {"source": "a calculated one from the Materials Project", "space_group": "P2_1/c", "cell": {"a": 7.233, "b": 7.575, "c": 9.57, "beta": 111.43}, "sites": [["Zn", "2a", 0, 0, 0], ["Co", "2b", 0.5, 0, 0], ["Co", "4e", 0.3138, 0.1318, 0.4809], ["P", "4e", 0.0828, 0.0724, 0.7047], ["P", "4e", 0.3653, 0.7077, 0.188], ["O", "4e", 0.1236, 0.2069, 0.6], ["O", "4e", 0.1305, 0.5313, 0.8177], ["O", "4e", 0.1601, 0.617, 0.172], ["O", "4e", 0.2026, 0.1128, 0.8751], ["O", "4e", 0.3044, 0.6157, 0.6024], ["O", "4e", 0.4676, 0.5874, 0.1099], ["O", "4e", 0.4795, 0.7137, 0.3587]]}}, "notes_on_the_results": {"notes": ["DFT reaches this structure both by itself and after a learned potential has taken the relaxation's first steps. No distortion of lower symmetry was looked for, except any that an order of spins or orbitals brings, so the crystal may be unstable against one.", "Through its 6 O, Zn shares edges with 4 Co, and corners with 6 P. Through its 6 O, Co1 shares edges with 2 Zn and 2 Co, and corners with 6 P. Through its 6 O, Co2 shares edges with 1 Zn and 2 Co, and corners with 6 P. Through its 4 O, P1 shares corners with 2 Zn, 4 Co and 1 P (P–O–P 140°). Through its 4 O, P2 shares corners with 1 Zn, 5 Co and 1 P (P–O–P 140°).", "No other structure of this formula was found to lie lower.", "Occupations of the d shells' natural orbitals, out of 1 for each spin, with U = 2.3 eV on Co: Co1, majority 1.00 × 4, 0.99 and minority 0.99 × 2, 0.12, 0.08, 0.04; Co2, majority 1.00 × 3, 0.99 × 2 and minority 1.00, 0.99, 0.11, 0.08, 0.04.", "The electrons with a U may settle in several states, and this is the lowest that a search found in this cell.", "The band gap is direct, at the zone-boundary point k = (0.5, 0.5, −0.5). The conduction bands are as low at the zone-boundary point k = (0.5, 0.5, 0), to within 0.01 eV. Here k is in the reciprocal axes of the conventional cell."]}, "run_times": {"relaxation_and_ground_state": ["The learned potential PET-OMat, first guess at the structure, which DFT may not use (44 atoms): 13 s on 4 vCPUs (Intel Xeon).", "r²SCAN+U single point, 31 runs (spin-polarised): from 12 s (44 atoms, 18 k-points, light settings) to 3.5 min (44 atoms, 90 k-points) on 16 vCPUs, summing to 18 min.", "r²SCAN+U single point (44 atoms, 24 k-points, light settings): 19 s on 4 vCPUs (AMD EPYC).", "r²SCAN+U search for the lowest filling of the orbitals, 3 runs (44 atoms, 6 k-points, spin-polarised, light settings): 51 s to 15 min each on 4 vCPUs (AMD EPYC), summing to 27 min.", "r²SCAN+U relaxation, 2 runs (44 atoms, spin-polarised, 8 steps): 45 s (24 k-points) and 45 s (18 k-points) on 16 vCPUs (AMD EPYC).", "r²SCAN+U single point with band energies, 2 runs (44 atoms, 90 k-points, spin-polarised): 95 s (bands at 96 k-points) and 96 s (bands at 117 k-points) on 16 vCPUs (AMD EPYC).", "Together these used 7.9 vCPU-hours."]}}